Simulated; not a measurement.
{"material": "amorphous InGaZnO₄", "defect": "Au in place of In", "method": "These results are calculated by density functional theory, in the hybrid HSE06 unless a key names another functional. The film is modelled by 6 periodic cells, with no surface, which were chosen from 8 for a low energy and a wide gap. First the learned potential PET-MAD-S 1.6 quenched them from the melt at about 60 K/ps, with springs to keep hot anions from pairing. r²SCAN then aged each by keeping whichever of over 100 local disturbances lowered it, and r²SCAN+rVV10 relaxed it to zero stress. Plain r²SCAN then relaxed its atoms once more. Each site is a random In atom of a cell. The film only relaxes about the defect, and isn't melted or annealed with it, so an impurity that was there during growth may be bonded otherwise. Our plane-wave PAW DFT code relaxed each charge at fixed volume and spin, first in r²SCAN (500 eV) from distorted starts and from the neighbouring charges' structures, and then in HSE06 (450 eV) from the best of those, at the k-point (¼, ¼, ¼), with Γ too for the band edges. Spin–orbit coupling and zero-point motion are left out. Charged cells have Kumagai and Oba's correction, and vertical levels that of Gake et al., both in our own code, with the film's dielectric constants from perturbation theory in r²SCAN, at Γ in one to three of its cells.", "known_error": "In our tests, mostly on vacancies, H and main-group guests in oxides and nitrides, a site's thermodynamic level in HSE06 moved by 0.05 eV in VASP at the same structures (root mean square), by 0.2 in a cell four times as large, and by 0.2 with 60% more starts, which moved a mean of six sites by 0.1. Most hardly moved, and a few by 1 eV or more. Those starts moved HSE06's vertical levels by 0.4 eV, and formation energies in both HSE06 and r²SCAN by 0.2, apart from two sites in Si₃N₄. Where we compared them, HSE06's gaps of such cells lay from about 1.5 eV under measured ones (SiO₂ and AlN) to about 1 over (Nb₂O₅), so whether a level near an edge is in a real film's gap isn't settled.", "check_against_measurements": "In HSE06, eleven vertical levels in amorphous oxides were 0.9 eV from measured absorption, photoemission and detrapping energies (root mean square), which misses our bar of 0.6, though an absorption also has the attraction that these leave out. The error in a change was 1.2 eV, against 2.1 for predicting none. HSE06's thermodynamic levels in two silicate glasses failed against redox potentials in melts: under 80% of pairs were in order, and changes were worse than predicting none. A melt compensates each charge and these cells don't, and the errors follow the defect's charge, by about 1 eV for each unit.", "definitions": "A level is the Fermi level at which two relaxed charges are equal in energy, whatever barrier lies between them. A vertical level keeps the atoms of its first charge, and has no attraction between electron and hole. Each method's edges are its own highest filled and lowest empty levels of the same cell with nothing added. They can be tail states, and they and the film's own traps can lie on the miscoordinated atoms that a fast quench leaves. U is the level at which a charge gains an electron less that at which it loses one. It is given only at sites where every carrier is on or beside the defect, and the spin on the Au changes in both steps with no bond between anions made or broken, so its mean needn't be the difference of the mean levels. A carrier counts as spread if under about half of it lies in a sphere of 15 atoms' volume. So small a cell can't hold a shallow, hydrogen-like state. A state with no unpaired electron is spin-restricted. Each method has its own state of each charge, which is the lowest that it found, except that one with a spread carrier has to be 0.7 eV lower to count, and one with a carrier trapped elsewhere 0.5 eV. Charges that weren't tried can be lower, as the film itself can trap further carriers. A bond is any contact within 0.45 Å of the covalent radii's sum that no third atom bridges at over 80°. Formation energies have the Fermi level at the method's own valence edge, and exchange atoms with fcc Au and tetragonal In. They leave out what the glass itself gained, where undoing the defect shows a gain. If the Au held all the change, its formal valence would be the charge plus 3. An atom's spin or share is that in its Voronoi cell.", "charges_tried": ["+1", "0", "−1", "−2"], "site": "6 of 6", "place_angstrom": [6.36, 1.34, 10.68], "bonds_of_the_In_that_was_there_in_r2scan": "O at 2.12, O at 2.12, O at 2.14, O at 2.20, O at 2.27, O at 2.29 Å", "the_host_cells_atoms_by_number_of_bonds_in_r2scan": {"Ga": {"4": 10, "5": 4, "6": 1}, "In": {"5": 8, "6": 7}, "O": {"3": 29, "4": 31}, "Zn": {"3": 1, "4": 10, "5": 4}}, "structure_before_relaxing_made_from_the_r2scan_host": {"lattice_angstrom": [[10.852, 0.009, 0.116], [0.005, 11.096, 0.023], [0.115, 0.02, 10.898]], "positions_angstrom": {"Ga1": [1.98, 8.16, 0.97], "Ga2": [5.51, 4.21, 3.62], "Ga3": [10.78, 1.68, 2.45], "Ga4": [3.16, 4.22, 8.77], "Ga5": [2.85, 0.72, 4.8], "Ga6": [7.01, 8.14, 6.9], "Ga7": [9.15, 3.21, 10.74], "Ga8": [-0.01, 5.17, 2.72], "Ga9": [3.76, 7.09, 9.47], "Ga10": [5.55, 5.18, 7.57], "Ga11": [4.86, 7.73, 2.02], "Ga12": [4.9, 6.99, 5.09], "Ga13": [1.64, 10.48, 9.37], "Ga14": [3.97, 1.52, 7.95], "Ga15": [0.06, 2.41, 5.04], "In16": [0.74, 5.44, 10.12], "In17": [9.33, 0.13, 10.84], "In18": [3.83, 9.48, 6.91], "In19": [6.89, 8.58, 10.39], "In20": [1.81, 6.89, 6.87], "In21": [9.7, 8.4, 8.48], "In22": [9.42, 7.43, 0.89], "In23": [0.25, 2.29, 8.01], "In24": [10.63, 9.72, 3.07], "In25": [7.03, 9.74, 2.78], "In26": [8.84, 0.07, 5.67], "In27": [7.78, 1.88, 2.81], "In28": [2.65, 11.22, 1.82], "In29": [6.59, 5.05, 0.94], "O30": [7.24, 0.03, 4.24], "O31": [2.4, 2.44, 8.46], "O32": [6.36, 2.83, 1.26], "O33": [9.89, 6.07, 4.13], "O34": [5.69, 9.21, 1.35], "O35": [6.45, 10.56, 9.72], "O36": [4.61, 5.48, 9.2], "O37": [4.25, 0.77, 0.54], "O38": [7.52, 0.29, 1.38], "O39": [4.84, 8.38, 10.06], "O40": [3.23, 7.75, 5.34], "O41": [2.32, 6.85, 10.66], "O42": [8.4, 1.73, 9.76], "O43": [2.53, 4.11, 10.57], "O44": [-0.14, 0.96, 6.41], "O45": [4.26, 1.05, 6.19], "O46": [8.71, 8.5, 2.8], "O47": [10.74, 3.49, 9.83], "O48": [7.59, 7.55, 8.59], "O49": [2.96, 8.03, 8.11], "O50": [9.97, 6.67, 9.68], "O51": [7.92, 4.44, 10.33], "O52": [2.38, 10.36, 5.8], "O53": [7.41, 1.24, 6.77], "O54": [4.79, 6.08, 1.21], "O55": [9.07, 9.21, 10.45], "O56": [1.63, 5.49, 5.31], "O57": [1.62, 2.02, 1.53], "O58": [10.26, 9.62, 5.09], "O59": [10.41, 0.04, 1.59], "O60": [4.02, 0.57, 3.37], "O61": [1.85, 5.41, 2.53], "O62": [0.33, 8.14, 1.71], "O63": [2.05, 2.44, 4.96], "O64": [2.31, 9.88, 11.06], "O65": [9.35, 2.55, 1.52], "O66": [4.03, 3.65, 2.54], "O67": [5.84, 9.59, 6.77], "O68": [3.09, 8.12, 2.42], "O69": [3.36, 10.88, 8.65], "O70": [6.24, 2.58, 4.07], "O71": [5.53, 6.85, 6.8], "O72": [7.85, 7.39, 5.49], "O73": [10.42, 3.55, 6.54], "O74": [10.58, 7.14, 6.85], "O75": [5.79, 7.75, 3.66], "O76": [4.19, 3.95, 7.16], "O77": [1.3, 11.23, 3.43], "O78": [8.48, 9.68, 7.24], "O79": [10.24, 5.44, 1.14], "O80": [9.61, 1.44, 4.08], "O81": [7.25, 4.56, 7.67], "O82": [7.41, 6.98, 0.69], "O83": [0.5, 0.83, 9.68], "O84": [4.46, 5.23, 4.71], "O85": [0.61, 9.52, 8.22], "O86": [7.01, 5.08, 3.0], "O87": [1.76, 5.32, 8.25], "O88": [5.48, 2.07, 8.86], "O89": [0.21, 3.41, 3.37], "Zn90": [6.93, 10.81, 7.91], "Zn91": [4.45, 10.25, 10.31], "Zn92": [3.23, 5.01, 1.14], "Zn93": [7.74, 6.73, 3.68], "Zn94": [10.51, 5.32, 5.87], "Zn95": [1.59, 2.38, 10.54], "Zn96": [7.19, 2.69, 8.01], "Zn97": [9.67, 7.8, 5.23], "Zn98": [2.2, 3.36, 3.05], "Zn99": [2.99, 4.13, 5.66], "Zn100": [5.96, 1.13, 5.34], "Zn101": [0.63, 10.22, 6.4], "Zn102": [4.82, 1.91, 2.2], "Zn103": [8.26, 5.74, 8.96], "Zn104": [2.43, 6.71, 3.83], "Au105": [6.36, 1.34, 10.68]}}, "gap_in_hse06_ev": 2.77, "gap_in_r2scan_ev": 1.54, "levels": [{"charges": "+1/0", "above_valence_edge_in_hse06_ev": 0.86, "below_conduction_edge_in_hse06_ev": 1.9, "above_valence_edge_in_r2scan_ev": 0.12}, {"charges": "0/−1", "above_valence_edge_in_hse06_ev": 2.78, "below_conduction_edge_in_hse06_ev": -0.01, "above_valence_edge_in_r2scan_ev": 1.9, "notes_on_hse06": ["Here it lies above the conduction edge, so charge −1 is at best metastable."]}, {"charges": "−1/−2", "above_valence_edge_in_hse06_ev": 1.75, "below_conduction_edge_in_hse06_ev": 1.02, "above_valence_edge_in_r2scan_ev": 0.92}, {"charges": "0/−2", "above_valence_edge_in_hse06_ev": 2.27, "below_conduction_edge_in_hse06_ev": 0.5, "above_valence_edge_in_r2scan_ev": 1.41}], "vertical_levels": [{"from_charge": "+1", "to_charge": "0", "above_valence_edge_in_hse06_ev": 2.1, "below_conduction_edge_in_hse06_ev": 0.67}, {"from_charge": "−1", "to_charge": "0", "above_valence_edge_in_hse06_ev": 0.31, "below_conduction_edge_in_hse06_ev": 2.46}, {"from_charge": "−1", "to_charge": "−2", "above_valence_edge_in_hse06_ev": 2.97, "below_conduction_edge_in_hse06_ev": -0.2, "notes_on_hse06": ["Here it lies within the conduction band."]}, {"from_charge": "−2", "to_charge": "−1", "above_valence_edge_in_hse06_ev": 0.71, "below_conduction_edge_in_hse06_ev": 2.06}], "u_by_charge_in_hse06_ev": {"0": 1.92, "−1": -1.03}, "states_in_hse06": [{"charge": "+1", "unpaired_electrons": 1, "carriers": "on or beside the defect", "lowest_of_the_charges_tried_at_fermi_levels": "below 0.86 eV", "formation_energy_in_r2scan_ev": 4.11, "correction_included_in_hse06_ev": 0.12, "bonds_of_the_added_Au": "O at 1.94, O at 1.99, O at 2.00, O at 2.01, O at 2.29 Å", "atoms_with_most_spin": [{"atom": "O37", "spin": 0.5, "from_the_added_atom_angstrom": 2.3, "bonds": "Zn at 1.99, Zn at 2.10, In at 2.25, Au at 2.29 Å"}, {"atom": "Au105", "spin": 0.29}], "other_minima": [{"uncorrected_energy_over_this_in_hse06_ev": 0.21, "unpaired_electrons": 1}], "unpaired_electrons_tried_in_either_method": [1, 3], "starts": {"HSE06": 4, "r²SCAN": 24}, "largest_force_ev_per_angstrom": 0.011, "relaxed_positions_of_atoms_that_moved_over_0.15_angstrom": {"Ga1": [1.92, 8.28, 0.78], "Ga3": [10.79, 1.49, 2.47], "Ga5": [3.12, 0.84, 4.93], "Ga7": [9.26, 3.3, 10.8], "Ga9": [3.89, 7.11, 9.6], "Ga11": [4.78, 7.95, 1.88], "Ga12": [4.78, 6.84, 5.1], "Ga13": [1.59, 10.47, 9.15], "In19": [6.93, 8.78, 10.5], "In20": [1.74, 6.91, 7.06], "In23": [-0.14, 2.18, 8.13], "In24": [10.47, 9.58, 2.94], "In25": [7.02, 9.12, 3.45], "In27": [7.88, 1.54, 2.71], "In28": [2.66, 10.93, 1.9], "In29": [6.41, 5.09, 0.75], "O30": [7.35, -0.08, 4.16], "O31": [2.45, 2.44, 8.61], "O32": [6.07, 2.88, 0.86], "O33": [9.87, 5.88, 4.22], "O34": [6.11, 9.18, 1.58], "O35": [6.33, 10.69, 9.57], "O37": [4.11, 0.73, 0.42], "O38": [7.33, 0.52, 0.95], "O39": [4.85, 8.45, 10.34], "O40": [3.11, 7.63, 5.43], "O42": [8.79, 1.89, 9.43], "O45": [4.44, 1.22, 6.19], "O46": [8.75, 8.13, 2.74], "O47": [10.87, 3.49, 9.92], "O49": [3.15, 7.97, 8.14], "O52": [2.54, 10.37, 5.62], "O54": [4.71, 6.23, 1.23], "O55": [9.03, 9.31, 10.34], "O56": [1.6, 5.39, 5.54], "O57": [1.6, 1.78, 1.43], "O59": [9.73, 0.04, 1.8], "O60": [3.9, 0.75, 3.28], "O61": [1.75, 5.74, 2.55], "O62": [0.25, 8.25, 1.42], "O64": [2.23, 9.96, 10.82], "O68": [3.12, 8.77, 2.09], "O69": [3.33, 10.9, 8.45], "O70": [6.28, 2.47, 3.76], "O72": [7.71, 7.71, 5.15], "O75": [5.39, 7.78, 3.69], "O77": [1.05, 11.09, 3.2], "O82": [7.42, 6.89, 0.28], "O83": [0.4, 0.7, 9.61], "O84": [4.51, 5.05, 4.78], "O85": [0.72, 9.37, 7.97], "O86": [6.89, 5.08, 2.82], "O89": [0.37, 3.33, 3.34], "Zn90": [6.92, 10.81, 7.76], "Zn91": [4.29, 10.28, 10.11], "Zn92": [3.15, 5.13, 1.29], "Zn93": [8.02, 6.34, 3.64], "Zn94": [10.5, 5.22, 6.04], "Zn96": [7.35, 2.72, 8.1], "Zn98": [2.27, 2.98, 2.98], "Zn100": [6.14, 1.28, 5.28], "Zn101": [0.74, 10.2, 6.15], "Zn102": [4.79, 1.94, 2.01], "Zn103": [8.2, 5.86, 9.1], "Zn104": [2.24, 6.56, 4.1], "Au105": [6.29, 1.35, 10.52]}}, {"charge": "0", "unpaired_electrons": 0, "carriers": "on or beside the defect", "lowest_of_the_charges_tried_at_fermi_levels": "above 0.86 eV and below 2.27 eV", "formation_energy_in_r2scan_ev": 4.23, "bonds_of_the_added_Au": "O at 1.94, O at 2.01, O at 2.01, O at 2.01 Å", "unpaired_electrons_tried_in_either_method": [0, 2], "starts": {"HSE06": 1, "r²SCAN": 17}, "largest_force_ev_per_angstrom": 0.015, "relaxed_positions_of_atoms_that_moved_over_0.15_angstrom": {"Ga1": [1.91, 8.21, 0.81], "Ga3": [10.72, 1.52, 2.48], "Ga5": [3.17, 0.86, 4.88], "Ga7": [9.3, 3.27, 10.79], "Ga9": [3.91, 7.12, 9.62], "Ga11": [4.78, 7.96, 1.87], "Ga12": [4.79, 6.85, 5.09], "Ga13": [1.61, 10.37, 9.11], "In17": [9.38, 0.21, 10.66], "In19": [6.93, 8.81, 10.51], "In20": [1.73, 6.93, 7.09], "In22": [9.37, 7.34, 0.77], "In23": [0.04, 2.2, 8.18], "In24": [10.45, 9.59, 2.92], "In25": [7.0, 9.17, 3.45], "In27": [7.77, 1.62, 2.66], "In28": [2.6, 10.91, 1.92], "In29": [6.43, 5.09, 0.75], "O30": [7.35, -0.04, 4.15], "O32": [6.12, 2.84, 0.92], "O33": [9.85, 5.94, 4.23], "O34": [6.08, 9.21, 1.58], "O35": [6.32, 10.69, 9.56], "O36": [4.76, 5.51, 9.28], "O37": [3.64, 0.81, 0.37], "O38": [7.4, 0.49, 0.92], "O39": [4.84, 8.49, 10.36], "O40": [3.12, 7.63, 5.44], "O42": [8.91, 1.89, 9.39], "O43": [2.68, 4.07, 10.68], "O45": [4.46, 1.23, 6.18], "O46": [8.71, 8.17, 2.7], "O47": [10.9, 3.51, 9.95], "O49": [3.17, 7.95, 8.15], "O52": [2.59, 10.39, 5.59], "O54": [4.73, 6.24, 1.22], "O55": [9.04, 9.3, 10.31], "O56": [1.6, 5.41, 5.56], "O57": [1.48, 1.92, 1.55], "O59": [9.82, 0.03, 1.72], "O60": [3.95, 0.75, 3.23], "O61": [1.78, 5.7, 2.56], "O62": [0.26, 8.15, 1.51], "O64": [2.16, 9.8, 10.76], "O68": [3.1, 8.74, 2.1], "O69": [3.35, 10.86, 8.44], "O70": [6.37, 2.57, 3.88], "O71": [5.64, 6.75, 6.69], "O72": [7.71, 7.75, 5.13], "O75": [5.4, 7.8, 3.68], "O77": [1.05, 11.05, 3.23], "O82": [7.42, 6.9, 0.26], "O83": [0.48, 0.64, 9.59], "O84": [4.45, 5.08, 4.71], "O85": [0.75, 9.31, 7.88], "O86": [6.86, 5.11, 2.82], "O87": [1.84, 5.35, 8.39], "Zn90": [6.93, 10.8, 7.76], "Zn91": [4.26, 10.36, 10.2], "Zn92": [3.17, 5.13, 1.26], "Zn93": [8.0, 6.38, 3.63], "Zn94": [10.5, 5.2, 6.03], "Zn95": [2.13, 2.14, 10.61], "Zn96": [7.43, 2.71, 8.14], "Zn98": [2.2, 3.08, 3.01], "Zn100": [6.18, 1.32, 5.31], "Zn101": [0.78, 10.23, 6.07], "Zn102": [4.57, 1.94, 1.74], "Zn103": [8.23, 5.84, 9.11], "Zn104": [2.28, 6.54, 4.11], "Au105": [6.37, 1.35, 10.51]}}, {"charge": "−1", "unpaired_electrons": 1, "carriers": "on or beside the defect", "formation_energy_in_r2scan_ev": 6.13, "correction_included_in_hse06_ev": 0.04, "bonds_of_the_added_Au": "O at 1.98, O at 2.01, O at 2.28 Å", "atoms_with_most_spin": [{"atom": "Au105", "spin": 0.49}, {"atom": "O37", "spin": 0.24, "from_the_added_atom_angstrom": 2.3, "bonds": "Zn at 1.95, Zn at 2.09, In at 2.18, Au at 2.28 Å"}], "other_minima": [{"uncorrected_energy_over_this_in_hse06_ev": 0.1, "unpaired_electrons": 1}], "unpaired_electrons_tried_in_either_method": [1], "starts": {"HSE06": 2, "r²SCAN": 17}, "largest_force_ev_per_angstrom": 0.03, "relaxed_positions_of_atoms_that_moved_over_0.15_angstrom": {"In17": [8.56, 0.11, 10.91], "In23": [-0.07, 2.15, 8.11], "In24": [10.41, 9.8, 2.92], "In25": [6.9, 9.7, 2.9], "In28": [2.5, 11.34, 1.7], "O30": [7.14, -0.17, 4.47], "O31": [2.45, 2.56, 8.35], "O32": [6.31, 2.99, 1.4], "O35": [6.75, 10.59, 9.86], "O37": [4.17, 0.92, 0.44], "O38": [7.2, 0.36, 1.71], "O39": [4.86, 8.53, 9.93], "O42": [8.79, 1.78, 9.49], "O57": [1.49, 2.1, 1.42], "O59": [10.0, 0.11, 1.43], "O60": [3.87, 0.49, 3.25], "O66": [3.98, 3.5, 2.53], "O67": [5.83, 9.62, 6.93], "O76": [4.22, 4.1, 7.1], "O77": [1.03, 11.3, 3.19], "O83": [0.75, 0.9, 9.6], "O84": [4.36, 5.27, 4.55], "O88": [5.51, 1.89, 8.59], "Zn91": [4.76, 10.46, 10.32], "Zn95": [1.68, 2.44, 10.4], "Zn96": [7.38, 2.68, 8.05], "Zn102": [4.92, 1.74, 2.21], "Au105": [5.82, 2.38, 10.49]}}, {"charge": "−2", "unpaired_electrons": 0, "carriers": "on or beside the defect", "lowest_of_the_charges_tried_at_fermi_levels": "above 2.27 eV", "formation_energy_in_r2scan_ev": 7.05, "correction_included_in_hse06_ev": 0.38, "bonds_of_the_added_Au": "O at 2.00, O at 2.03 Å", "unpaired_electrons_tried_in_either_method": [0, 2], "starts": {"HSE06": 1, "r²SCAN": 21}, "largest_force_ev_per_angstrom": 0.027, "relaxed_positions_of_atoms_that_moved_over_0.15_angstrom": {"Ga2": [5.44, 4.17, 3.48], "Ga3": [10.62, 1.6, 2.37], "Ga5": [3.03, 0.79, 4.77], "Ga14": [3.9, 1.45, 7.82], "In17": [8.46, 0.14, 10.93], "In24": [10.31, 9.75, 2.94], "In25": [6.81, 9.76, 2.92], "In28": [2.39, 11.15, 1.77], "O30": [7.15, -0.11, 4.47], "O31": [2.48, 2.55, 8.2], "O32": [6.3, 3.04, 1.37], "O35": [6.67, 10.58, 9.86], "O37": [3.72, 0.85, 0.35], "O38": [7.06, 0.41, 1.7], "O39": [4.81, 8.54, 9.94], "O42": [8.77, 1.75, 9.56], "O43": [2.66, 4.03, 10.5], "O45": [4.33, 1.17, 6.06], "O46": [8.53, 8.53, 2.74], "O51": [8.07, 4.51, 10.4], "O52": [2.48, 10.41, 5.69], "O53": [7.56, 1.27, 6.81], "O57": [1.44, 2.03, 1.52], "O59": [9.89, 0.09, 1.48], "O60": [3.89, 0.52, 3.17], "O64": [2.15, 9.76, 11.06], "O65": [9.24, 2.67, 1.55], "O66": [3.98, 3.48, 2.49], "O67": [5.81, 9.61, 6.94], "O68": [3.01, 8.0, 2.46], "O70": [6.31, 2.7, 4.16], "O76": [4.26, 4.13, 7.08], "O77": [0.96, 11.18, 3.22], "O83": [0.91, 0.92, 9.64], "O84": [4.34, 5.28, 4.49], "O88": [5.53, 1.84, 8.53], "Zn90": [6.87, 10.93, 8.0], "Zn91": [4.7, 10.51, 10.31], "Zn95": [2.16, 2.15, 10.54], "Zn96": [7.48, 2.67, 8.15], "Zn98": [2.1, 3.25, 2.97], "Zn100": [6.13, 1.27, 5.45], "Zn101": [0.7, 10.25, 6.27], "Zn102": [4.77, 1.74, 1.85], "Zn104": [2.47, 6.55, 3.84], "Au105": [5.9, 2.51, 10.38]}}]}